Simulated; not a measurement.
{"formula": "K4BaNp3O12", "space_group": "Im-3m", "property": "effective masses", "method": {"name": "r²SCAN without spin–orbit coupling or phonons, as the bare bands' conductivity masses, averaged over each edge's carriers at 300 K", "program": "The DFT code and BoltzTraP2 26.3.1"}, "notes": ["The distance to the next band is the least at one k-point, among the states within 0.1 eV of the edge.", "The moments are held in their order, which a real crystal may have lost at 300 K. Another order, even of nearly the same energy, can halve or double a heavy mass.", "Values are capped at 50 mₑ. A heavier mass is only rough, and the interpolation's noise can make it far too light.", "In reality an actinide's 5f bands are much changed by spin–orbit coupling and by correlation, which are left out, so the figures for any edge that is made of them are only a rough guide.", "The remaining notes are on the crystal's structure and ground state.", "A partly filled 5f shell has several states in r²SCAN, and a calculation can end in one that is up to 0.1 eV per atom above the lowest, with another gap and another ranking of the magnetic orders.", "The ground state's moments on neptunium are the spins alone, without the orbital moments that spin–orbit coupling brings. The real moments on neptunium, and their order, may be quite different, or they may vanish.", "r²SCAN puts the filled 5f levels of neptunium too high and the empty ones too low, so the real gap may be much wider than r²SCAN's, as it was by 1.5 to 2 eV in our tests of three dioxides.", "With spin–orbit coupling a gap in r²SCAN is usually too narrow, so it needn't be nearer the real one than the gap without.", "r²SCAN can choose the wrong magnetic order, or give one to a crystal that really has none."], "caution": "Some of these results are doubtful; see the notes after them.", "structure": {"cell": {"a": 8.76}, "sites": [["K", "8c", 0.25, 0.25, 0.25], ["Ba", "2a", 0, 0, 0], ["Np", "6b", 0, 0.5, 0.5], ["O", "12d", 0.25, 0, 0.5], ["O", "12e", 0.2851, 0, 0]], "relaxed_in": "r²SCAN", "starting_structure": "a calculated one from the Alexandria database"}, "values": {"electron_mass_mₑ": 3.2, "electron_density_of_states_mass_mₑ": 6.1, "effective_density_of_conduction_states_at_300_K_per_cm3": 3.8e+20, "distance_to_the_next_conduction_band_of_its_spin_eV": 0.0, "hole_mass_mₑ": "over 50", "hole_density_of_states_mass_mₑ": 48, "effective_density_of_valence_states_at_300_K_per_cm3": 8.2e+21, "distance_to_the_next_valence_band_of_its_spin_eV": 0.0}, "ground_state": {"method": "r²SCAN", "program": "dft", "energy_above_hull_meV_per_atom": 41, "magnetic_order": "antiferromagnetic"}, "notes_on_the_results": {"notes": ["Three bands of one spin meet at the conduction bottom, to within 5 meV.", "Holes: 11000 mₑ in all directions. Their density-of-states mass, with all bands and valleys, is 47.6 mₑ. Three bands of one spin meet at the edge, to within 5 meV.", "The gap of these bands, 1.72 eV, is well under HSE06's, 3.55, so their edges may be other states than the real ones, or have other shapes.", "The magnetic cell is twice as large as the crystal's primitive cell. That folds the bands, so the next band can be the same one, brought from another wavevector.", "A check of the slopes at some points suggests that the interpolation makes the holes about 7% too light.", "The remaining notes are on the crystal's structure and ground state.", "The ground state's band edges weren't searched for again with spin–orbit coupling, so its gap with that may be too wide."], "on_the_method": {"known_error": "We have no test on magnets or on bands as narrow as its electrons' and holes', whose masses depend strongly on the functional, and whose real carriers often hop as small polarons."}}, "run_times": {"this_property": ["r²SCAN single point with band energies, 8 runs (40 atoms, 54 k-points, spin-polarised): from 41 s (bands at 1 k-point) to 7.2 min (bands at 160 k-points) on 16 vCPUs (Intel Xeon), summing to 32 min.", "BoltzTraP2, band interpolation and Boltzmann transport (40 atoms, 26 bands, 65 irreducible k-points): 5 s on 4 vCPUs (AMD EPYC).", "Together these used 8.5 vCPU-hours."]}}